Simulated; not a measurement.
{"formula": "Ba2AgZn3Ge4", "space_group": "P-4m2", "property": "orbital make-up of the electronic states", "method": {"name": "r²SCAN, with Löwdin's projections of the states", "program": "our DFT code", "known_error": "In our tests on 61 crystals, our DFT code and VASP agreed within 0.05 eV on a centre and 1 point on a share nine times in ten, but another choice of orbitals often changes a share by 10 to 60% of itself, and typically moves a centre by 0.1 eV, or by 0.3 for an early metal's d and 0.7 for a metal's p."}, "notes": ["Our DFT code projects the states on free atoms' orbitals, made orthogonal by Löwdin's method, and our own script averages over energy, so counts and shares are approximate.", "A shell's centre is the mean energy of the middle 80% of its filled states, over all its element's atoms, and its marks are the means around their 10% and 90% points. Its count includes its share of the bonds, so a formally empty shell has one too.", "In our tests against measurement (in arXiv:1505.05245 and arXiv:2007.11150), r²SCAN put the d states of Zn and Cd 1.6 to 3.2 eV too high.", "Energies are from the Fermi level, and states are counted down to −12 eV, or −17 for Ba 5p, Zn 3d, Ge 4s and Ge 4p. A shell may have gaps between its marks, so its centre is a mean and needn't be a level. Weight in a distant band can pull a mark far out, and the centre too.", "Densities of states are of both spins, and are converged to about 5%, except beside narrow peaks and in dips. Those at the Fermi level are averaged over about 0.1 eV, so beside a steep edge they take in its tail.", "The rest of the states lies in shells that aren't named, such as most elements' outer s, or in no orbital, as between the atoms. Most metals' empty p shells aren't projected on, so their neighbours' counts and shares take in part of that weight.", "The empty d shell of Ba is projected on for the shares, and not for the counts.", "The d shell of Ba is wide enough to take in part of the neighbours' states, so its weight at the Fermi level can be too high.", "These states are calculated without spin–orbit coupling, which would split Ba 5p."], "values": {"filled_shells": {"Ba 5p": {"electrons_per_atom": 6.0, "centre_eV": -13.36, "lower_mark_eV": -13.6, "upper_mark_eV": -12.3}, "Ag 4d": {"electrons_per_atom": 9.8, "centre_eV": -4.93, "lower_mark_eV": -5.5, "upper_mark_eV": -3.8}, "Zn 3d": {"electrons_per_atom": 10.0, "centre_eV": -7.4, "lower_mark_eV": -7.7, "upper_mark_eV": -7.1}, "Ge 4s": {"electrons_per_atom": 1.7, "centre_eV": -8.18, "lower_mark_eV": -10.1, "upper_mark_eV": -3.3}, "Ge 4p": {"electrons_per_atom": 3.6, "centre_eV": -2.39, "lower_mark_eV": -6.5, "upper_mark_eV": -0.5}}, "states_at_the_fermi_level_per_eV_per_atom": 0.31, "mean_states_per_eV_per_atom_in_ranges_from_the_fermi_level": {"−1.5 to 0 eV": 0.48, "−0.3 to 0 eV": 0.33, "0 to 0.3 eV": 0.29, "0 to 1.5 eV": 0.2}, "shares_at_the_fermi_level_percent": {"Ge 4p": 65, "Ba 5d": 17, "Ag 4d": 4, "Ge 4s": 3, "Zn 3d": 1, "the rest": 10}, "states_at_the_fermi_level_per_eV_per_atom_of_its_element": {"Ba 5d": 0.26, "Ag 4d": 0.11, "Zn 3d": 0.014, "Ge 4s": 0.027, "Ge 4p": 0.51}}, "structure": {"cell": {"a": 4.528, "c": 10.73}, "sites": [["Ba", "2g", 0, 0.5, 0.2506], ["Ag", "1a", 0, 0, 0], ["Zn", "1b", 0.5, 0.5, 0], ["Zn", "2g", 0, 0.5, 0.6279], ["Ge", "1c", 0.5, 0.5, 0.5], ["Ge", "1d", 0, 0, 0.5], ["Ge", "2g", 0, 0.5, 0.8685]], "relaxed_in": "r²SCAN", "starting_structure": "a calculated one from the Alexandria database"}, "ground_state": {"method": "r²SCAN", "program": "our DFT code", "energy_above_hull_meV_per_atom": 34, "magnetic_order": "none"}, "notes_on_the_results": {"notes": ["Within 1.5 eV of the Fermi level the density of states, per eV and atom and averaged over about 0.1 eV, is highest (0.63) at −0.95 eV. It stays above half of that from −2.03 to −0.12 eV, which reaches beyond those 1.5 eV. Within 1.5 eV of the Fermi level it is lowest (0.11) at +1.30 eV."]}, "run_times": {"this_property": ["Our DFT code, r²SCAN single point with density of states, 2 runs (10 atoms, 256 k-points, 1,350-point k-mesh for the density of states): 34 to 36 s each on 16 vCPUs (AMD EPYC).", "Of these, the runs added for the analysis of the shells (methods run: r²SCAN) used 9.6 vCPU-minutes.", "Of these, the runs added for the analysis of the Fermi level (methods run: r²SCAN) used 9.1 vCPU-minutes.", "A calculation may also rest on runs that weren't added for it."]}}